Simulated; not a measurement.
{"formula": "Sr2Au3P", "space_group": "Pmm2", "property": "Bader charges", "method": {"name": "r²SCAN, with Bader's analysis of the density", "program": "our DFT code", "known_error": "In our tests on over 100 crystals, our DFT code's and VASP's mean charges of an element differed by 0.01 e in the median, and by about 0.3 e at most, in perchlorates, where our DFT code's match a calculation with all the electrons."}, "notes": ["Sites are numbered by element in the order of the structure's list, and are given only where an element's atoms differ by 0.05 e or more.", "A Bader charge is not an oxidation state: in a salt it's usually smaller, and in an alloy it also counts how the atoms share the space.", "Our own script averages the atoms' charges, and gives any maximum of the density on a bond between two like atoms of a non-metal or metalloid to those atoms.", "Electrons between the atoms, as in an electride, count as an atom's unless the density has a maximum there.", "The values leave out spin–orbit coupling."], "values": {"mean_charges_e": {"Sr": 1.48, "Au": -0.74, "P": -0.73}, "charges_of_unlike_sites_e": {"Au1": -0.68, "Au2": -0.79, "Au3": -0.75}, "mean_basin_volumes_Å3": {"Sr": 18.8, "Au": 28.7, "P": 24.1}}, "structure": {"cell": {"a": 4.231, "b": 4.421, "c": 7.903}, "sites": [["Sr", "1a", 0, 0, 0], ["Sr", "1b", 0, 0.5, 0.4911], ["Au", "1c", 0.5, 0, 0.3049], ["Au", "1c", 0.5, 0, 0.6545], ["Au", "1d", 0.5, 0.5, 0.8586], ["P", "1d", 0.5, 0.5, 0.1731]], "relaxed_in": "r²SCAN", "starting_structure": "a calculated one from the Alexandria database"}, "ground_state": {"method": "r²SCAN", "program": "our DFT code", "energy_above_hull_meV_per_atom": 54, "magnetic_order": "none"}, "run_times": {"this_property": ["Our DFT code, r²SCAN single point with Bader charges (6 atoms, 630 k-points): 30 s on 4 vCPUs (AMD EPYC)."]}}